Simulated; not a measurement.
{"formula": "BiSeCl", "space_group": "Pnma", "property": "lattice thermal conductivity", "of": {"temperature_K": 300}, "method": {"name": "the phonons' Boltzmann equation with three-phonon, four-phonon and isotope scattering, and wave-like tunnelling between branches, on forces from r²SCAN+rVV10", "program": "The DFT code, phono3py 4.13 and FourPhonon 1.3, with our own scripts for the force constants", "known_error": "In our test of r²SCAN near 300 K on 7 crystals with such strongly damped phonons, it was typically a factor of 1.4 from the measured value, and mostly too low."}, "notes": ["The crystal is taken as perfectly ordered, and any mixing of its elements on one kind of site, as in a solid solution, would usually lower the conductivity, and greatly if their masses differ widely.", "The conductivity is a mean over directions, for the perfect lattice as it is at 0 K, whether or not that survives to this temperature.", "The force constants were fitted to the forces in 118 randomly displaced supercells, with Born charges found by perturbation theory with r²SCAN.", "The strongest bonds set the cubic forces' share, which says little of a loosely held atom.", "The carriers' medians are weighted by the heat that each mode carries, and that of the free path needn't be the product of the other two. These medians follow whichever modes still carry the heat, so more scattering can raise them.", "The carriers' speed along a direction is only its part that way, and the figures that name no direction are of the mean.", "Branches are counted from the lowest at each wavevector.", "The phonons' mesh has 735 wavevectors, and a listed mode's share of the heat is that of all its equivalent wavevectors together. The modes nearest Γ also stand for the longer waves that the mesh misses, so their shares, and those of the lowest frequencies, depend on the mesh.", "Tunnelling between branches is in the conductivity, and is left out of the shares of the heat and of the medians.", "Wavevectors q are in the reciprocal axes of the conventional cell.", "The vibrations are calculated without spin–orbit coupling, which can shift them with such heavy atoms.", "The remaining notes are on the crystal's structure and ground state.", "Without spin–orbit coupling, the gap in r²SCAN+rVV10 of a compound of Pb, Bi or Po can be far wider than the real one, as it is in PbTe and Bi₂Te₃.", "With spin–orbit coupling a gap in r²SCAN+rVV10 is usually too narrow, so it needn't be nearer the real one than the gap without."], "caution": "Some of these results are doubtful; see the notes after them.", "values": {"conductivity_W_per_m_K": 1.3, "conductivity_by_axis_W_per_m_K": {"a": 0.79, "b": 2.4, "c": 0.62}, "isotopically_pure_conductivity_W_per_m_K": 1.3, "conductivity_in_100_nm_grains_W_per_m_K": 1.1, "conductivity_by_axis_within_one_100_nm_grain_W_per_m_K": {"a": 0.68, "b": 2.0, "c": 0.49}, "frequency_below_which_heat_is_carried_in_100_nm_grains_cm-1": {"50%": 36, "90%": 125}, "percent_of_heat_by_the_lowest_three_branches_in_100_nm_grains": 49, "lattice_thermal_diffusivity_mm2_per_s": 0.84, "isochoric_heat_capacity_MJ_per_m3_K": 1.51, "heat_carriers": {"median_free_path_nm": 11, "median_speed_km_per_s": 1.3, "median_lifetime_ps": 9.8, "percent_of_heat_capacity_that_carries_half_the_heat": 2.6}, "heat_carriers_along_the_best_direction": {"median_speed_km_per_s": 1.2, "median_lifetime_ps": 8.4, "percent_of_heat_capacity_that_carries_half_the_heat": 2.4}, "heat_carriers_along_the_worst_direction": {"median_speed_km_per_s": 0.93, "median_lifetime_ps": 15, "percent_of_heat_capacity_that_carries_half_the_heat": 0.4}, "frequency_below_which_heat_is_carried_cm-1": {"50%": 31, "90%": 116}, "percent_of_heat_by_frequency_cm-1": {"0 to 20": 28, "20 to 40": 35, "40 to 60": 13, "60 to 80": 7, "80 to 100": 3, "100 to 120": 5, "120 to 140": 4, "140 to 160": 3, "over 160": 3}, "percent_of_heat_by_branch": {"1": 24, "2": 17, "3": 15, "4": 4, "5": 4, "6": 3, "7 to 36": 31}, "modes_that_carry_the_most_heat": [{"branch": 3, "at": "q = (0, 1/15, 0)", "equivalent_wavevectors": 2, "frequency_cm-1": 17, "speed_km_per_s": 3.1, "lifetime_ps": 43, "percent_of_heat": 2.5}, {"branch": 3, "at": "q = (0, 1/15, 1/7)", "equivalent_wavevectors": 4, "frequency_cm-1": 20, "speed_km_per_s": 2.7, "lifetime_ps": 24, "percent_of_heat": 1.8}, {"branch": 2, "at": "q = (0, 1/15, 1/7)", "equivalent_wavevectors": 4, "frequency_cm-1": 13, "speed_km_per_s": 1.7, "lifetime_ps": 54, "percent_of_heat": 1.7}, {"branch": 1, "at": "q = (1/7, 1/15, 1/7)", "equivalent_wavevectors": 8, "frequency_cm-1": 10, "speed_km_per_s": 1.3, "lifetime_ps": 44, "percent_of_heat": 1.3}, {"branch": 1, "at": "q = (0, 1/15, 0)", "equivalent_wavevectors": 2, "frequency_cm-1": 8, "speed_km_per_s": 1.5, "lifetime_ps": 95, "percent_of_heat": 1.3}, {"branch": 3, "at": "q = (1/7, 1/15, 1/7)", "equivalent_wavevectors": 8, "frequency_cm-1": 25, "speed_km_per_s": 2.4, "lifetime_ps": 11, "percent_of_heat": 1.2}, {"branch": 1, "at": "q = (1/7, 1/15, 0)", "equivalent_wavevectors": 4, "frequency_cm-1": 9, "speed_km_per_s": 1.2, "lifetime_ps": 80, "percent_of_heat": 1.2}, {"branch": 3, "at": "q = (0, 0, 1/7)", "equivalent_wavevectors": 2, "frequency_cm-1": 14, "speed_km_per_s": 2.4, "lifetime_ps": 35, "percent_of_heat": 1.2}], "heat_capacity_weighted_anharmonic_linewidth_percent_of_frequency": 4.2, "cubic_forces_at_classical_thermal_displacements_percent_of_harmonic": 18, "four_phonon_percent_of_heat_carrying_phonons_scattering": 10, "tunnelling_percent_of_conductivity": 14}, "structure": {"cell": {"a": 8.21, "b": 4.203, "c": 9.238}, "sites": [["Bi", "4c", 0.1891, 0.25, 0.0913], ["Se", "4c", 0.0291, 0.25, 0.83], ["Cl", "4c", 0.148, 0.25, 0.4324]], "relaxed_in": "r²SCAN+rVV10", "starting_structure": "a calculated one from the Materials Project"}, "ground_state": {"method": "r²SCAN+rVV10", "program": "dft", "energy_above_hull_meV_per_atom": 0, "magnetic_order": "none"}, "notes_on_the_results": {"notes": ["The conductivity would be 10% higher without four-phonon scattering, and 2% lower in the relaxation-time approximation.", "Our own correction for the longest sound waves, which phono3py's mesh samples poorly, gives 7% of the conductivity.", "The grains' walls are taken to scatter every phonon. The conductivity in grains includes 0.18 W/(m K) of tunnelling, which was calculated again with the walls' scattering added to the modes' widths. The values by axis within one grain include tunnelling.", "Tunnelling isn't calculated again for the mean values without four-phonon scattering and with one isotope of each element, but is held at 0.18 W/(m K).", "By the fitted force constants, the lowest optical mode at Γ is 28 cm⁻¹, moving the atoms mostly along b, with 83% of its kinetic energy on Bi and 15% on Se; and the lowest mode of the waves that double the cell, at q = (0, 0, 1/2), is 20 cm⁻¹, moving the atoms mostly along a, with 69% of its kinetic energy on Bi and 23% on Se. Under 40 cm⁻¹ the fit can be off by tens of cm⁻¹, and can hide a weak instability. A mode can be low because its atoms are heavy, so these shares needn't show which atom is held most loosely.", "At 300 K its phonons are strongly damped. Heat then also shifts their frequencies, which is left out, and can change the value by a third or more.", "A separate calculation of its harmonic spectrum, by frozen waves, found no imaginary mode at its own wavevectors."]}, "run_times": {"this_property": ["Drawing of randomly displaced supercells: 2 s on 4 vCPUs (AMD EPYC).", "r²SCAN+rVV10 single point, 120 runs: from 7 s (36 atoms, 2×2×2 k-mesh) to 28 s (60 atoms, 2×2×2 k-mesh) on 16 vCPUs, summing to 32 min.", "r²SCAN+rVV10 single point, 2 runs (36 atoms, 4 k-points): 13 to 14 s each on 4 vCPUs (AMD EPYC).", "r²SCAN DFPT permittivity and Born charges with their ground state (12 atoms, 60 k-points, further k-points of its own for the field's response): 29 s on 16 vCPUs (AMD EPYC).", "phono3py and FourPhonon, phonon Boltzmann transport with three-phonon scattering and randomly sampled four-phonon processes, after a fit of force constants to given forces (12 atoms, 735 three-phonon q-points): 3.1 min on 16 vCPUs (AMD EPYC).", "Together these used 9.5 vCPU-hours."]}}